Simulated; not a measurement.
{"capacitor": "A film of tetragonal (P4mm) KNbO₃ (001), 16 cation planes thick, ending in NbO₂ below and KO above, at the polar bulk's lattice, between VN(001) electrodes", "model": "It's a periodic stack at 0 K, which starts as one domain with abrupt, coherent interfaces, though the search may move their outermost anions. One slab of the electrode joins the film's top to the next image's bottom, which shorts the capacitor. The cell's area is 15.8 Å², each plane has 1 of the film's cations, and the electrodes are strained onto it. All but three planes at each face of the film move sideways as one, so in its middle the octahedra can't tilt, nor the film polarise in its plane. Each electrode is centred on the fourfold axis of a simple perovskite's cell, and the stack is held to whatever symmetry it has.", "method": "Plane-wave PAW DFT in VASP 6.6.1 at 520 eV, with 9 irreducible k-points, Gaussian smearing of 0.15 eV and no spin. For each face the learned potential PET-MAD proposed structures, from the registries that keep a simple perovskite's fourfold axis, at one orientation of the electrode. The whole stack's atoms and its third cell vector were then relaxed in r²SCAN+rVV10, with PET-MAD proposing the steps. Every other method is a single point on that structure. A barrier is the distance from the Fermi level to the film's band edge, extrapolated to its outermost cations along the straight line of the electrostatic potential at its middle's atoms, whose slope is the field. In a polar (001) fluorite that line is fitted with a tail from each face, which falls to 31% a plane, so its field is the one that the middle would have without the faces' distortions. r²SCAN+rVV10's edges are those of a crystal that repeats the film's middle, on a Γ-centred mesh and without spin–orbit coupling. Each other method's edges are those, moved by its difference from r²SCAN+rVV10 in the bulk. r²SCAN+rVV10, PBEsol, LDA and RPBE, whose gaps are too small, are each self-consistent in the whole stack. The values with HSE06's edges keep r²SCAN+rVV10's potential and Fermi level in the stack. The polarisation is the Berry phase of the crystal that repeats the middle, and the displacement field adds the electrons' response to the film's field, by PBEsol's optical permittivity. A layer's offset is null where it lacks a fifth or more of the bulk's anions. A contact is a pair within 1.2 times the sum of its covalent radii, and isn't a bond where anions lie between two metals.", "known_errors": "These ideal interfaces miss our marks against measured ones, which are rough, oxidised and full of defects. Our 52 barriers with HSE06's edges are a mean of 0.6 eV (28%) off, counting three that we couldn't calculate as wholly wrong, and their changes between electrodes 0.47 eV (94%), with 71% of signs right. In GaN the Fermi level always came out too near the valence band, by up to 1.2 eV. In our own tests, HSE06 in the whole stack differed from its edges alone by a mean of 0.15 eV, and by up to 0.7 (25%). An electrode twice as thick moved two stacks' barriers by up to 0.07 eV (3%), and Quantum ESPRESSO matched VASP's PBEsol barriers to a mean of 0.01 eV (under 1%). The barriers' changes on switching also miss our mark. Eight are a mean of 0.7 eV (130%) from measured ones, which is worse than guessing no change. SrRuO₃'s screening length on BaTiO₃ is 2.1 and 3.4 times two measured ones. An electrode twice as thick moved two stacks' changes by 0.05 eV (14 and 10%). Faces of nearly the same energy can have very different barriers, and the search can miss a lower one. Between HfO₂, Hf₀.₅Zr₀.₅O₂ and ZrO₂ on one electrode, beyond the usual shift between those films, 30% of the barriers differed by over 0.25 eV (14% of their mean), and the worst by 2.5 eV, which can reverse the change on switching. So such a difference may come from the face that was found, and not from the film or electrode.", "numerical_checks": {"polarised_upwards": "The relaxation took 40 DFT points, and left a largest force of 0.004 eV/Å. A single point with spin ended with moments of up to 1.09 µB, on V, and an energy 0.316 eV a cell lower. A finer k-mesh moves PBEsol's barriers by up to 0.063 eV (4.1% of its gap), and the voltage across the film from -0.347 to -0.380 V (by 9%). Spin moves r²SCAN+rVV10's barriers by up to 0.006 eV (0.3% of its gap), and the voltage across the film from -0.346 to -0.349 V (by 1%).", "polarised_downwards": "The relaxation took 11 DFT points, and left a largest force of 0.018 eV/Å. A single point with spin ended with moments of up to 1.02 µB, on V, and an energy 0.261 eV a cell lower. A finer k-mesh moves PBEsol's barriers by up to 0.123 eV (7.9% of its gap), and the voltage across the film from -0.205 to -0.263 V (by 28%). Spin moves r²SCAN+rVV10's barriers by up to 0.003 eV (0.2% of its gap), and the voltage across the film from -0.205 to -0.202 V (by 2%)."}, "doubts": ["Some of these results are doubtful; see the notes after them."], "the_film's_bulk": {"lattice": "stress-free", "atoms_in_its_cell": 5, "that_cell's_r²SCAN+rVV10_edges_A": [3.97, 3.97, 4.063], "angles_deg": [90.0, 90.0, 90.0], "gaps_eV": {"r²SCAN+rVV10": 1.98, "PBEsol": 1.55, "LDA": 1.53, "RPBE": 1.64, "TASK": 2.44, "HSE06": 2.91}, "the_polar_phase's_r²SCAN+rVV10_polarisation_across_the_film_uC_per_cm2": 37.8, "its_PBEsol_optical_permittivity": 5.02}, "the_electrodes": {"crystal": "rock-salt VN", "face": "VN(001)", "r²SCAN+rVV10_bulk_a_b_c_A": [4.097, 4.097, 4.097], "principal_strains_to_fit_the_film_percent": [-3.1, -3.1], "atomic_planes": 5, "atoms_in_its_first_plane": {"V": 2, "N": 2}}, "polarised_upwards": {"outcome": "Its polar displacements reverse part of the way across, and point inwards on both sides, so its polarisation and field are only means over two opposed domains.", "between_the_outermost_cation_planes_A": 30.15, "barriers_at_the_bottom_and_top_eV": {"HSE06's edges on r²SCAN+rVV10's line-up": {"for_holes": [2.96, 3.31]}, "r²SCAN+rVV10": {"for_electrons": [-0.33, -0.68], "for_holes": [2.26, 2.6]}, "PBEsol": {"for_electrons": [-0.37, -0.71], "for_holes": [1.86, 2.21]}, "LDA": {"for_electrons": [-0.37, -0.72], "for_holes": [1.84, 2.19]}, "RPBE": {"for_electrons": [-0.35, -0.7], "for_holes": [1.94, 2.28]}, "PBEsol_on_a_finer_k-mesh": {"for_electrons": [-0.3, -0.68], "for_holes": [1.8, 2.18]}, "r²SCAN+rVV10_with_spin": {"for_electrons": [-0.33, -0.68], "for_holes": [2.25, 2.6]}}, "r²SCAN+rVV10_in_the_middle": {"upward_polarisation_of_its_structure_at_no_field_uC_per_cm2": -3.5, "upward_displacement_field_uC_per_cm2": -4.0, "strain_across_the_film_percent": -0.8}, "r²SCAN+rVV10_cation_planes_from_the_bottom": {"height_A": [0.0, 1.99, 4.09, 6.05, 8.12, 10.08, 12.1, 14.08, 16.05, 18.07, 20.03, 22.11, 24.07, 26.17, 28.15, 30.15], "cations'_offset_above_their_layer's_anions_A": [0.27, 0.15, 0.19, 0.1, 0.13, 0.06, 0.05, 0.0, -0.05, -0.06, -0.13, -0.11, -0.19, -0.16, -0.25, -0.48], "that_offset_in_the_bulk_A": [0.16, 0.11, 0.16, 0.11, 0.16, 0.11, 0.16, 0.11, 0.16, 0.11, 0.16, 0.11, 0.16, 0.11, 0.16, 0.11], "states_at_the_Fermi_level_per_eV_and_cation": [0.17, 0.004, 0.57, 0.0078, 0.67, 0.011, 0.96, 0.013, 0.97, 0.011, 0.68, 0.0077, 0.55, 0.0048, 0.34, 0.021], "cations'_mean_Bader_charge_e": [2.69, 0.83, 2.79, 0.83, 2.81, 0.83, 2.79, 0.83, 2.79, 0.83, 2.81, 0.83, 2.79, 0.83, 2.72, 0.81]}, "r²SCAN+rVV10_interfaces": {"bottom": {"outermost_cations_to_the_electrode's_first_plane_A": 2.34, "that_plane's_buckling_A": 0.18, "outermost_non-metals'_heights_beyond_those_cations_A": {"O": [0.26, 0.28]}, "contacts_from_the_film_to_the_electrode": [{"pair": "O–V", "per_nm2": 12.7, "shortest_and_mean_A": [2.12, 2.14]}, {"pair": "Nb–N", "per_nm2": 6.3, "shortest_and_mean_A": [2.24, 2.24]}, {"pair": "Nb–V", "per_nm2": 25.4, "shortest_and_mean_A": [3.12, 3.12]}], "Bader_charge_of_the_electrode's_nearer_half_e_per_nm2": 0.43, "outermost_non-metals'_mean_Bader_charges_e": {"O": -1.24}, "search": "Of 4 structures relaxed on PET-MAD, no other was distinct and low enough to try in DFT."}, "top": {"outermost_cations_to_the_electrode's_first_plane_A": 2.64, "that_plane's_buckling_A": 0.82, "outermost_non-metals'_heights_beyond_those_cations_A": {"O": [0.48]}, "contacts_from_the_film_to_the_electrode": [{"pair": "O–V", "per_nm2": 6.3, "shortest_and_mean_A": [1.69, 1.69]}, {"pair": "K–V", "per_nm2": 31.7, "shortest_and_mean_A": [2.99, 3.44]}], "Bader_charge_of_the_electrode's_nearer_half_e_per_nm2": 3.4, "outermost_non-metals'_mean_Bader_charges_e": {"O": -1.08}, "search": "Of 4 structures relaxed on PET-MAD, no other was distinct and low enough to try in DFT."}}, "r²SCAN+rVV10_structure": {"formula": "Nb8O24K8V10N10", "cell_A": [[3.97, 0.0, 0.0], [0.0, 3.97, 0.0], [0.0, 1.985, 43.711]], "atoms_x_y_z_A": "N 1.98 0.00 -4.52; N 0.00 1.98 -4.43; V 0.00 0.00 -4.29; V 1.98 1.98 -4.23; V 1.98 0.00 -2.42; V 0.00 1.98 -2.40; N 0.00 0.00 -2.32; N 1.98 1.98 -2.24; O 0.00 1.98 -0.28; O 1.98 0.00 -0.26; Nb 1.98 1.98 0.00; O 1.98 1.98 1.83; K 0.00 0.00 1.99; O 1.98 0.00 3.90; O 0.00 1.98 3.90; Nb 1.98 1.98 4.09; O 1.98 1.98 5.94; K 0.00 0.00 6.05; O 1.98 0.00 7.99; O 0.00 1.98 7.99; Nb 1.98 1.98 8.12; O 1.98 1.98 10.02; K 0.00 0.00 10.08; O 1.98 0.00 12.05; O 0.00 1.98 12.05; Nb 1.98 1.98 12.10; K 0.00 0.00 14.08; O 1.98 1.98 14.08; Nb 1.98 1.98 16.05; O 1.98 0.00 16.10; O 0.00 1.98 16.10; K 0.00 0.00 18.07; O 1.98 1.98 18.14; Nb 1.98 1.98 20.03; O 1.98 0.00 20.16; O 0.00 1.98 20.16; K 0.00 0.00 22.11; O 1.98 1.98 22.21; Nb 1.98 1.98 24.07; O 0.00 1.98 24.25; O 1.98 0.00 24.26; K 0.00 0.00 26.17; O 1.98 1.98 26.33; Nb 1.98 1.98 28.15; O 1.98 0.00 28.40; O 0.00 1.98 28.40; K 0.00 0.00 30.15; O 1.98 1.98 30.63; V 1.98 1.98 32.32; N 0.00 1.98 32.85; N 1.98 0.00 32.86; V 0.00 0.00 33.14; N 1.98 1.98 34.87; V 1.98 0.00 34.98; V 0.00 1.98 34.98; N 0.00 0.00 35.08; V 1.98 1.98 36.89; N 0.00 1.98 37.08; N 1.98 0.00 37.11; V 0.00 0.00 37.41"}}, "polarised_downwards": {"outcome": "It stays polar, with 97% of the bulk's polarisation across its middle.", "between_the_outermost_cation_planes_A": 30.31, "barriers_at_the_bottom_and_top_eV": {"r²SCAN+rVV10": {"for_electrons": [-0.28, -0.49], "for_holes": [2.27, 2.47]}, "PBEsol": {"for_electrons": [-0.31, -0.52], "for_holes": [1.87, 2.07]}, "LDA": {"for_electrons": [-0.32, -0.53], "for_holes": [1.84, 2.05]}, "RPBE": {"for_electrons": [-0.3, -0.5], "for_holes": [1.95, 2.14]}, "PBEsol_on_a_finer_k-mesh": {"for_electrons": [-0.19, -0.45], "for_holes": [1.74, 2.01]}, "r²SCAN+rVV10_with_spin": {"for_electrons": [-0.28, -0.48], "for_holes": [2.27, 2.47]}}, "r²SCAN+rVV10_in_the_middle": {"upward_polarisation_of_its_structure_at_no_field_uC_per_cm2": -36.8, "upward_displacement_field_uC_per_cm2": -37.1, "strain_across_the_film_percent": -0.1}, "r²SCAN+rVV10_cation_planes_from_the_bottom": {"height_A": [0.0, 2.03, 3.98, 6.03, 7.99, 10.07, 12.03, 14.12, 16.08, 18.17, 20.13, 22.24, 24.21, 26.32, 28.31, 30.31], "cations'_offset_above_their_layer's_anions_A": [-0.03, -0.03, -0.09, -0.07, -0.13, -0.09, -0.15, -0.1, -0.16, -0.11, -0.18, -0.13, -0.21, -0.17, -0.26, -0.49], "that_offset_in_the_bulk_A": [-0.16, -0.11, -0.16, -0.11, -0.16, -0.11, -0.16, -0.11, -0.16, -0.11, -0.16, -0.11, -0.16, -0.11, -0.16, -0.11], "states_at_the_Fermi_level_per_eV_and_cation": [0.4, 0.0065, 0.41, 0.005, 0.33, 0.0041, 0.25, 0.0034, 0.22, 0.0036, 0.28, 0.0046, 0.42, 0.0043, 0.37, 0.016], "cations'_mean_Bader_charge_e": [2.44, 0.83, 2.82, 0.83, 2.84, 0.83, 2.84, 0.83, 2.84, 0.83, 2.82, 0.83, 2.8, 0.83, 2.72, 0.81]}, "r²SCAN+rVV10_interfaces": {"bottom": {"outermost_cations_to_the_electrode's_first_plane_A": 2.07, "that_plane's_buckling_A": 0.23, "outermost_non-metals'_heights_beyond_those_cations_A": {"O": [-0.04, -0.02]}, "contacts_from_the_film_to_the_electrode": [{"pair": "O–V", "per_nm2": 12.7, "shortest_and_mean_A": [2.03, 2.06]}, {"pair": "Nb–N", "per_nm2": 6.3, "shortest_and_mean_A": [2.21, 2.21]}, {"pair": "Nb–V", "per_nm2": 25.4, "shortest_and_mean_A": [2.81, 2.84]}], "Bader_charge_of_the_electrode's_nearer_half_e_per_nm2": 1.17, "outermost_non-metals'_mean_Bader_charges_e": {"O": -1.25}, "search": "Of 4 structures relaxed on PET-MAD, no other was distinct and low enough to try in DFT."}, "top": {"outermost_cations_to_the_electrode's_first_plane_A": 2.65, "that_plane's_buckling_A": 0.82, "outermost_non-metals'_heights_beyond_those_cations_A": {"O": [0.49]}, "contacts_from_the_film_to_the_electrode": [{"pair": "O–V", "per_nm2": 6.3, "shortest_and_mean_A": [1.68, 1.68]}, {"pair": "K–V", "per_nm2": 31.7, "shortest_and_mean_A": [2.99, 3.44]}], "Bader_charge_of_the_electrode's_nearer_half_e_per_nm2": 2.83, "outermost_non-metals'_mean_Bader_charges_e": {"O": -1.07}, "search": "Of 4 structures relaxed on PET-MAD, no other was distinct and low enough to try in DFT."}}, "r²SCAN+rVV10_structure": {"formula": "K8O24Nb8V10N10", "cell_A": [[3.97, 0.0, 0.0], [0.0, 3.97, 0.0], [0.0, 1.985, 43.599]], "atoms_x_y_z_A": "V 1.98 0.00 -6.54; N 1.98 1.98 -6.41; N 0.00 0.00 -6.34; V 0.00 1.98 -6.07; V 1.98 1.98 -4.40; N 1.98 0.00 -4.20; N 0.00 1.98 -4.09; V 0.00 0.00 -4.05; N 1.98 1.98 -2.21; V 1.98 0.00 -2.06; N 0.00 0.00 -2.03; V 0.00 1.98 -1.99; Nb 1.98 1.98 0.00; O 1.98 0.00 0.02; O 0.00 1.98 0.04; K 0.00 0.00 2.03; O 1.98 1.98 2.06; Nb 1.98 1.98 3.98; O 1.98 0.00 4.07; O 0.00 1.98 4.07; K 0.00 0.00 6.03; O 1.98 1.98 6.10; Nb 1.98 1.98 7.99; O 1.98 0.00 8.12; O 0.00 1.98 8.12; K 0.00 0.00 10.07; O 1.98 1.98 10.16; Nb 1.98 1.98 12.03; O 1.98 0.00 12.18; O 0.00 1.98 12.18; K 0.00 0.00 14.12; O 1.98 1.98 14.22; Nb 1.98 1.98 16.08; O 1.98 0.00 16.24; O 0.00 1.98 16.24; K 0.00 0.00 18.17; O 1.98 1.98 18.28; Nb 1.98 1.98 20.13; O 1.98 0.00 20.31; O 0.00 1.98 20.31; K 0.00 0.00 22.24; O 1.98 1.98 22.37; Nb 1.98 1.98 24.21; O 1.98 0.00 24.41; O 0.00 1.98 24.41; K 0.00 0.00 26.32; O 1.98 1.98 26.49; Nb 1.98 1.98 28.31; O 1.98 0.00 28.56; O 0.00 1.98 28.56; K 0.00 0.00 30.31; O 1.98 1.98 30.81; V 1.98 1.98 32.49; N 1.98 0.00 33.02; N 0.00 1.98 33.02; V 0.00 0.00 33.31; N 1.98 1.98 35.04; V 1.98 0.00 35.11; V 0.00 1.98 35.15; N 0.00 0.00 35.24"}}, "notes_on_the_results": {"doubts": ["With the film polarised upwards, it didn't keep its starting state throughout. Its polar displacements reverse part of the way across, and point inwards on both sides, so its polarisation and field are only means over two opposed domains.", "With the film polarised upwards, in r²SCAN+rVV10 a band edge at a face is past the Fermi level, so carriers have spilled into the film and fill its middle. ", "With the film polarised upwards, the potential in the film's middle strays 0.15 eV (rms) from a straight line, so its field and barriers are rough.", "With the film polarised downwards, a finer k-mesh moves PBEsol's barriers by up to 0.123 eV (7.9% of its gap), and the voltage across the film from -0.205 to -0.263 V (by 28%).", "With the film polarised downwards, in r²SCAN+rVV10 a band edge at a face is past the Fermi level, so carriers have spilled into the film and fill its middle. "]}, "run_times": ["r²SCAN+rVV10 relaxation of the film's bulk crystal in VASP (5 atoms): 540 s on 32 vCPUs (AMD EPYC).", "r²SCAN+rVV10, PBEsol, LDA, RPBE, TASK band edges of the film's bulk crystal in VASP (5 atoms): 44 s on 32 vCPUs (AMD EPYC).", "HSE06 band edges of the film's bulk crystal in VASP (5 atoms): 736 s on 32 vCPUs (AMD EPYC).", "r²SCAN+rVV10 Berry phases and PBEsol optical permittivity of the film's bulk crystal in VASP (5 atoms): 486 s on 32 vCPUs (AMD EPYC).", "r²SCAN+rVV10 relaxation of an electrode's bulk crystal in VASP (8 atoms): 736 s on 16 vCPUs (AMD EPYC).", "search for an interface's structure with the learned potential PET-MAD, 4 runs (37 to 38 atoms): 26 to 151 s each on 8 vCPUs (AMD EPYC, Intel Xeon).", "first relaxation of a capacitor with the learned potential PET-MAD, 2 runs (60 atoms): 16 to 26 s each on 8 vCPUs (AMD EPYC).", "r²SCAN+rVV10 relaxation of a capacitor in VASP, with steps from PET-MAD, 7 runs (60 atoms): 990 to 3,239 s each on 32 vCPUs (AMD EPYC, Intel Xeon).", "r²SCAN+rVV10 single point of a capacitor in VASP, with Bader charges by critic2, 5 runs (60 atoms): 348 to 561 s each on 32 vCPUs (AMD EPYC, Intel Xeon).", "PBEsol, LDA, RPBE single points of a capacitor in VASP, 2 runs (60 atoms): 472 to 648 s each on 32 vCPUs (AMD EPYC).", "PBEsol single point of a capacitor in VASP, 2 runs (60 atoms): 249 to 345 s each on 32 vCPUs (AMD EPYC).", "r²SCAN+rVV10 single point of a capacitor with spin in VASP, 2 runs (60 atoms): 1,726 to 1,860 s each on 32 vCPUs (Intel Xeon).", "single points of a capacitor in VASP, with no result, 2 runs: 804 to 849 s each on 32 vCPUs (AMD EPYC, Intel Xeon).", "r²SCAN+rVV10 band edges and Berry phase of a crystal that repeats the film's middle in VASP, 2 runs (5 atoms): 143 to 469 s each on 32 vCPUs (AMD EPYC)."]}